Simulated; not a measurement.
{"material": "amorphous SiO₂/largely crystalline HfO₂ with an oxide layer of 75% Lu and 25% Zr", "family": "dipole layers between amorphous silica and largely crystalline hafnia", "design": {"dopant": "Lu", "codopant": "Zr", "share": 25}, "added_cations_1e14_per_cm2": {"Lu": 5.44, "Zr": 1.81}, "method": "Learned potentials made this structure. NEP89 quenched the two films, and PET-MAD relaxed them, and then, with every mass set to 25 u, melted the middle of the stack at 5000 K, held it at 3200 K for 4.5 ps, cooled it to 1400 K in 9 ps and then to 100 K, and relaxed it. r²SCAN at 500 eV (PAW, Γ point, dipole correction) then relaxed it for up to 12 steps, towards 0.12 eV/Å. Atoms tagged 0 stayed where the potentials put them, and those tagged 2 moved as one body. The undoped stacks' and crystalline oxides' values were calculated beforehand in the DFT code, with the same PAW files. A threshold shift is the vacuum step of a blank, which is the same stack with a layer of HfO₂, less this stack's.", "check_against_measurements": "This method missed its check: for six elements, differences between mean shifts were 0.32 V off, where 0.25 was allowed and predicting no change gives 0.44. That supports a large change's direction, and not its size. The other quantities are unchecked. No measured shift was compared for Lu. No measured shift was compared for Zr.", "limits": "There is no silicon channel, gate metal or fixed charge, and the layer was put at the interface by hand. The potentials have no explicit long-range electrostatics. PET-MAD's energies favour large dipoles more than r²SCAN's do, so it probably exaggerates differences between layers. The slab's free faces can set its gap. The melt's height is fixed by an assumed volume for each oxide, which the added thickness mostly repeats.", "note": "This is one small glass. Its step scatters from glass to glass by 0.6 to 1.2 V, depending on the layer, so only the mean of many is a prediction. A state's shares are as the DFT code divides it among the atoms, and another division would give other shares.", "zero_of_the_shifts": "The blank only adds HfO₂ to HfO₂, which should shift nothing, yet its vacuum step lies 0.26 ± 0.05 V from that of the stack with no layer, for an unknown cause. So the zero of these shifts is unsure by about that much, and those from the blank were mostly more negative than the measured ones. This layer's mean shift is negative from the blank and positive from the stack with no layer, so the calculation doesn't show which way it moves a threshold.", "threshold_shift_of_all_cells_V": {"mean": -0.255, "standard_error": 0.071, "cells": 127, "mean_from_the_stack_with_no_layer": 0.009}, "r2SCAN": {"vacuum_step_hafnia_less_silica_eV": -0.075, "slab_gap_eV": 3.858, "highest_filled_state_shares": {"O": 0.96, "Si": 0.0, "Hf": 0.04, "Lu": 0.0, "Zr": 0.0}, "lowest_empty_state_shares": {"O": 0.48, "Si": 0.01, "Hf": 0.37, "Lu": 0.11, "Zr": 0.04}, "threshold_shift_V": -1.154, "largest_force_left_eV_per_angstrom": 0.076, "dopants": {"Lu": {"effective_coordination_number": 5.01, "oxygen_bond_angstrom": 2.199, "share_of_its_oxygens_on_Si": 0.05, "share_of_its_oxygens_on_Hf": 0.82}, "Zr": {"effective_coordination_number": 5.51, "oxygen_bond_angstrom": 2.116, "share_of_its_oxygens_on_Si": 0.0, "share_of_its_oxygens_on_Hf": 0.75}}, "Si_O_Si_bridges": 46, "oxygens_on_one_Si": 4, "O_O_bonds": 0}, "structure_from_the_learned_potentials": {"cell_angstrom": [10.5, 10.5, 29.0], "elements": "O Si O O Si Si O O O O O Si O Si O Si O O Si O O O O Si Si O Si O Si O Si O O O Si Si O O Si O O O Si O Si O Si Si Si O O O Si Si O O O Si O O O O O O O Si O O O O O O O O O Hf Hf O O O O O O O O Hf O O O O O O O Hf O O O O O O Hf Hf O O O O Hf O Hf Hf O O O Hf Hf O O O O Hf O O O Hf O Hf O O O Hf Hf Hf O Hf O Hf O Hf Hf Hf Hf O O Hf O O O O O O Lu Lu Lu Zr O O O O Lu O Lu Zr Lu O O", "tags": "100000110010011000101101101111001010101110010001001100001110001000001010212211122222122112221212211112211111122111121221112122222222221111221111111111111111111111111", "positions_angstrom": [[8.41, 9.429, 9.557], [5.124, 1.172, 6.149], [5.323, 3.706, 8.487], [8.865, 1.651, 5.852], [7.66, 2.62, 6.371], [10.136, 1.412, 6.822], [7.761, 1.404, 12.314], [3.523, 0.419, 10.505], [8.237, 4.099, 6.119], [4.528, 6.225, 8.493], [2.194, 9.335, 12.943], [8.641, 9.618, 7.979], [7.549, 8.554, 5.128], [3.709, 1.326, 11.831], [3.652, 2.879, 11.39], [0.167, 6.698, 8.513], [8.772, 8.165, 7.277], [3.753, 8.69, 8.954], [2.82, 9.943, 9.377], [9.89, 0.076, 7.701], [9.951, 4.182, 10.112], [5.168, 1.106, 12.487], [0.75, 8.021, 7.717], [9.57, 7.264, 11.439], [1.608, 8.471, 11.708], [2.434, 0.303, 8.013], [7.276, 8.694, 10.454], [8.027, 7.688, 11.46], [2.405, 3.624, 10.727], [3.156, 4.651, 9.803], [5.025, 7.752, 8.538], [9.002, 6.321, 5.309], [6.233, 1.766, 10.188], [10.246, 2.674, 7.851], [9.305, 1.676, 11.946], [6.013, 2.256, 8.684], [0.007, 8.338, 12.164], [3.163, 4.462, 7.09], [10.395, 2.75, 9.455], [1.418, 4.337, 11.86], [6.504, 9.823, 11.275], [3.552, 1.296, 5.769], [1.809, 5.321, 6.788], [2.254, 7.02, 11.801], [9.44, 5.14, 6.337], [1.423, 5.681, 8.341], [2.34, 0.419, 6.403], [10.274, 4.437, 11.681], [8.935, 7.883, 5.669], [7.305, 10.165, 7.255], [1.634, 9.266, 10.269], [10.283, 0.678, 12.656], [4.047, 4.688, 8.482], [1.264, 8.144, 6.168], [5.156, 1.198, 7.787], [0.493, 4.634, 6.067], [6.226, 7.858, 9.597], [6.447, 0.9, 11.536], [9.518, 1.694, 10.33], [9.471, 5.82, 7.815], [0.996, 1.225, 5.998], [10.416, 8.448, 5.264], [9.666, 5.82, 12.172], [2.024, 6.709, 5.921], [6.22, 2.295, 5.659], [6.49, 9.203, 6.206], [7.465, 2.416, 7.975], [5.609, 8.139, 7.062], [10.176, 7.088, 9.962], [2.268, 9.375, 5.881], [1.459, 2.591, 9.897], [5.518, 10.246, 5.472], [4.31, 4.972, 23.822], [9.622, 6.508, 18.846], [6.795, 10.221, 22.055], [8.27, 3.222, 23.442], [7.98, 7.295, 19.609], [5.902, 8.13, 20.158], [5.6, 5.186, 20.216], [1.545, 3.218, 22.056], [4.312, 8.47, 23.819], [6.792, 3.223, 22.059], [9.517, 3.23, 21.854], [4.313, 1.471, 23.819], [3.4, 4.564, 14.401], [5.68, 4.972, 22.349], [4.27, 10.224, 21.862], [0.374, 5.252, 14.541], [7.571, 3.797, 14.977], [1.545, 6.718, 22.058], [1.87, 1.466, 23.869], [9.565, 1.474, 23.808], [2.411, 0.593, 15.632], [0.431, 4.969, 22.341], [2.536, 7.221, 15.537], [7.124, 8.473, 23.87], [1.87, 4.966, 23.871], [2.554, 2.884, 16.757], [2.861, 5.466, 19.796], [0.85, 2.36, 14.77], [9.582, 3.62, 14.976], [0.434, 8.468, 22.339], [4.266, 6.724, 21.864], [1.679, 5.57, 17.642], [8.733, 7.438, 16.117], [9.316, 4.785, 16.579], [1.195, 0.183, 13.956], [4.755, 1.913, 15.481], [4.007, 1.264, 17.334], [0.435, 1.468, 22.338], [7.125, 1.471, 23.869], [0.303, 1.461, 20.274], [0.466, 2.886, 18.154], [0.683, 1.4, 16.705], [2.179, 3.894, 18.699], [1.87, 8.47, 23.87], [9.225, 1.99, 16.114], [6.794, 6.721, 22.06], [1.547, 10.219, 22.053], [1.066, 6.723, 19.407], [10.018, 0.217, 18.046], [2.188, 0.24, 18.151], [9.563, 4.974, 23.815], [9.718, 3.157, 19.727], [9.565, 8.47, 23.81], [8.271, 6.72, 23.443], [4.265, 3.227, 21.864], [9.518, 6.722, 21.854], [7.123, 4.971, 23.872], [3.016, 3.217, 23.448], [8.271, 10.22, 23.44], [5.682, 1.471, 22.348], [9.521, 10.222, 21.854], [3.017, 10.218, 23.445], [7.411, 10.082, 16.104], [4.447, 6.783, 19.747], [3.794, 2.694, 18.909], [3.021, 2.626, 14.787], [3.017, 6.718, 23.448], [5.683, 8.472, 22.347], [0.771, 10.195, 19.461], [4.35, 7.167, 17.679], [0.491, 4.71, 20.118], [9.129, 9.306, 16.75], [7.956, 3.318, 19.081], [5.698, 4.439, 17.004], [5.933, 1.592, 17.818], [8.017, 8.864, 18.475], [0.266, 8.445, 20.271], [6.0, 6.787, 15.575], [0.144, 6.412, 16.384], [2.086, 6.072, 13.674], [6.978, 1.742, 16.004], [2.795, 8.541, 17.26], [6.975, 6.471, 18.163], [9.589, 3.229, 12.568], [0.736, 8.25, 17.585], [0.028, 10.119, 15.491], [6.199, 8.439, 17.111], [4.454, 9.745, 17.102], [5.873, 3.518, 18.924], [7.373, 5.496, 16.351], [4.23, 5.744, 16.086], [2.698, 8.097, 19.296], [2.674, 1.415, 13.074]]}, "structure_after_r2SCAN": {"cell_angstrom": [10.5, 10.5, 29.0], "elements": "O Si O O Si Si O O O O O Si O Si O Si O O Si O O O O Si Si O Si O Si O Si O O O Si Si O O Si O O O Si O Si O Si Si Si O O O Si Si O O O Si O O O O O O O Si O O O O O O O O O Hf Hf O O O O O O O O Hf O O O O O O O Hf O O O O O O Hf Hf O O O O Hf O Hf Hf O O O Hf Hf O O O O Hf O O O Hf O Hf O O O Hf Hf Hf O Hf O Hf O Hf Hf Hf Hf O O Hf O O O O O O Lu Lu Lu Zr O O O O Lu O Lu Zr Lu O O", "tags": "100000110010011000101101101111001010101110010001001100001110001000001010212211122222122112221212211112211111122111121221112122222222221111221111111111111111111111111", "positions_angstrom": [[8.413, 9.422, 9.552], [5.124, 1.172, 6.149], [5.323, 3.706, 8.487], [8.865, 1.651, 5.852], [7.66, 2.62, 6.371], [10.136, 1.412, 6.822], [7.786, 1.382, 12.291], [3.52, 0.399, 10.508], [8.237, 4.099, 6.119], [4.528, 6.225, 8.493], [2.243, 9.31, 12.936], [8.641, 9.618, 7.979], [7.549, 8.554, 5.128], [3.712, 1.297, 11.844], [3.669, 2.841, 11.368], [0.167, 6.698, 8.513], [8.772, 8.165, 7.277], [3.753, 8.69, 8.954], [2.808, 9.929, 9.39], [9.89, 0.076, 7.701], [9.968, 4.155, 10.128], [5.184, 1.09, 12.479], [0.75, 8.021, 7.717], [9.59, 7.237, 11.453], [1.637, 8.42, 11.738], [2.434, 0.303, 8.013], [7.288, 8.678, 10.458], [8.046, 7.672, 11.456], [2.423, 3.59, 10.719], [3.159, 4.638, 9.801], [5.025, 7.752, 8.538], [9.002, 6.321, 5.309], [6.242, 1.75, 10.178], [10.246, 2.674, 7.851], [9.344, 1.634, 11.96], [6.013, 2.256, 8.684], [0.028, 8.307, 12.178], [3.163, 4.462, 7.09], [10.413, 2.73, 9.463], [1.443, 4.289, 11.856], [6.512, 9.811, 11.269], [3.552, 1.296, 5.769], [1.809, 5.321, 6.788], [2.25, 6.957, 11.849], [9.44, 5.14, 6.337], [1.423, 5.681, 8.341], [2.34, 0.419, 6.403], [10.299, 4.399, 11.704], [8.935, 7.883, 5.669], [7.305, 10.165, 7.255], [1.645, 9.216, 10.283], [10.29, 0.634, 12.708], [4.047, 4.688, 8.482], [1.264, 8.144, 6.168], [5.156, 1.198, 7.787], [0.493, 4.634, 6.067], [6.232, 7.855, 9.589], [6.462, 0.888, 11.531], [9.568, 1.652, 10.339], [9.471, 5.82, 7.815], [0.996, 1.225, 5.998], [10.416, 8.448, 5.264], [9.684, 5.787, 12.172], [2.024, 6.709, 5.921], [6.22, 2.295, 5.659], [6.49, 9.203, 6.206], [7.465, 2.416, 7.975], [5.609, 8.139, 7.062], [10.175, 7.074, 9.962], [2.268, 9.375, 5.881], [1.488, 2.574, 9.859], [5.518, 10.246, 5.472], [4.341, 4.684, 23.889], [9.718, 6.249, 18.898], [6.825, 9.933, 22.122], [8.3, 2.933, 23.508], [8.127, 7.085, 19.705], [5.98, 7.866, 20.216], [5.659, 4.907, 20.28], [1.575, 2.93, 22.123], [4.343, 8.182, 23.886], [6.822, 2.934, 22.126], [9.548, 2.942, 21.921], [4.343, 1.183, 23.886], [3.501, 4.404, 14.447], [5.71, 4.684, 22.416], [4.3, 9.935, 21.929], [0.45, 5.1, 14.551], [7.673, 3.633, 15.062], [1.575, 6.43, 22.125], [1.901, 1.178, 23.936], [9.595, 1.185, 23.875], [2.48, 0.453, 15.665], [0.462, 4.68, 22.408], [2.598, 6.996, 15.614], [7.155, 8.184, 23.937], [1.9, 4.678, 23.938], [2.684, 2.743, 16.828], [2.935, 5.201, 19.876], [0.932, 2.2, 14.85], [9.665, 3.448, 15.058], [0.465, 8.179, 22.406], [4.297, 6.435, 21.93], [1.74, 5.348, 17.747], [8.826, 7.214, 16.202], [9.454, 4.584, 16.652], [1.222, 0.11, 14.006], [4.837, 1.712, 15.539], [4.073, 1.031, 17.39], [0.465, 1.179, 22.405], [7.156, 1.182, 23.936], [0.361, 1.16, 20.332], [0.566, 2.629, 18.232], [0.744, 1.177, 16.788], [2.271, 3.64, 18.773], [1.901, 8.181, 23.936], [9.3, 1.791, 16.172], [6.824, 6.433, 22.126], [1.578, 9.931, 22.12], [1.144, 6.436, 19.525], [10.106, -0.017, 18.098], [2.259, 0.014, 18.188], [9.594, 4.686, 23.882], [9.798, 2.872, 19.801], [9.595, 8.182, 23.877], [8.301, 6.431, 23.51], [4.295, 2.938, 21.931], [9.548, 6.434, 21.921], [7.153, 4.683, 23.939], [3.046, 2.929, 23.515], [8.302, 9.932, 23.506], [5.712, 1.182, 22.414], [9.551, 9.934, 21.921], [3.048, 9.929, 23.512], [7.487, 9.871, 16.186], [4.536, 6.506, 19.825], [3.872, 2.422, 18.991], [3.116, 2.479, 14.876], [3.047, 6.429, 23.515], [5.713, 8.184, 22.414], [0.864, 9.902, 19.512], [4.42, 6.929, 17.767], [0.553, 4.434, 20.199], [9.213, 9.101, 16.808], [8.048, 3.059, 19.12], [5.809, 4.225, 17.113], [6.005, 1.33, 17.874], [8.127, 8.639, 18.543], [0.288, 8.172, 20.328], [6.109, 6.58, 15.694], [0.275, 6.223, 16.455], [2.18, 5.918, 13.727], [7.065, 1.534, 16.085], [2.868, 8.303, 17.357], [7.082, 6.258, 18.279], [9.634, 3.178, 12.576], [0.807, 8.078, 17.635], [0.082, 9.944, 15.507], [6.287, 8.237, 17.246], [4.514, 9.514, 17.178], [5.958, 3.235, 19.007], [7.503, 5.317, 16.48], [4.354, 5.519, 16.166], [2.738, 7.859, 19.386], [2.7, 1.373, 13.095]]}, "run_times": ["melt and quench of 2 cells with the learned potential PET-MAD, 64 runs (165 atoms): 2,137 to 4,841 s each on 4 vCPUs (AMD EPYC, Intel Xeon).", "r²SCAN relaxation, 127 runs (165 atoms): 140 to 736 s each on 16 vCPUs (AMD EPYC, Intel Xeon).", "HSE06 single point, 4 runs (165 atoms): 404 to 910 s each on 16 vCPUs (AMD EPYC, Intel Xeon)."]}